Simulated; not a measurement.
{"formula": "Ag2InF6", "space_group": "P4_2/mnm", "property": "plasma frequency and Fermi velocity", "method": {"name": "r²SCAN", "program": "The DFT code and BoltzTraP2 26.3.1", "known_error": "In our tests on 28 metals, its plasma frequencies missed the measured ones by 13% in the median and were mostly too high, most of all in the magnets Fe and FeSn, at 1.7 and 2.6 times the measured."}, "notes": ["BoltzTraP2 interpolated the bands from 495 irreducible k-points. The sums over the Fermi surface are at 300 K, without spin–orbit coupling. The plasma frequency is Drude's, unscreened. All electrons are taken to have one mean free path λ, which isn't calculated. Correlations that make electrons heavier are left out.", "These are the figures of the magnetic order that is given, and can change much with that order.", "The remaining notes are on the crystal's structure and ground state.", "Without a U, r²SCAN can turn an insulating oxide or halide with moments into a metal.", "r²SCAN can give a metal moments that are too large, or that the real one lacks, and can choose the wrong order."], "structure": {"cell": {"a": 5.043, "c": 10.711}, "sites": [["Ag", "4e", 0, 0, 0.3343], ["In", "2a", 0, 0, 0], ["F", "4f", 0.2874, 0.2874, 0], ["F", "8j", 0.308, 0.308, 0.3498]], "relaxed_in": "r²SCAN", "starting_structure": "a calculated one from the Alexandria database"}, "values": {"plasma_frequency_eV": 1.03, "rms_fermi_velocity_1e5_m_per_s": 1.36, "resistivity_times_mean_free_path_1e-16_ohm_m2": 66.1, "lowest_plasma_frequency_eV": 0.31, "highest_plasma_frequency_eV": 1.24, "resistivity_times_mean_free_path_along_best_axis_1e-16_ohm_m2": 45.6, "resistivity_times_mean_free_path_along_worst_axis_1e-16_ohm_m2": 671, "spin_polarisation_of_current_percent": -100}, "ground_state": {"method": "r²SCAN", "program": "dft", "energy_above_hull_meV_per_atom": 27, "magnetic_order": "ferromagnetic"}, "notes_on_the_results": {"notes": ["The plasma frequency is 1.24 eV in the ab plane and 0.31 along c, with a root mean square of 1.03.", "The resistivity times λ is 45.6 × 10⁻¹⁶ Ω m² in the ab plane and 671 along c, with a harmonic mean of 66.1.", "The mean plasma frequency is 0.00 eV for the majority spin and 1.03 eV for the minority spin, which add in squares. In these sums the two spins have 0.00 and 0.33 states per eV and atom. With one relaxation time, the current's spin polarisation is 100%, in favour of the minority spin."]}, "run_times": {"this_property": ["r²SCAN single point with band energies, 8 runs (18 atoms, 384 k-points, spin-polarised): from 19 s (bands at 40 k-points) to 57 s (bands at 320 k-points) on 16 vCPUs (AMD EPYC), summing to 5.3 min.", "BoltzTraP2, band interpolation and Boltzmann transport, 4 runs (18 atoms, 7 bands): from 3 s (40 irreducible k-points) to 6 s (495 irreducible k-points) on 4 vCPUs (AMD EPYC), summing to 17 s.", "Together these used 86 vCPU-minutes."]}}